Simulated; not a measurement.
{"formula": "Ca2N2I", "space_group": "C2/c", "property": "Bader charges", "method": {"name": "r²SCAN, with Bader's analysis of the density", "program": "our DFT code", "known_error": "In our tests on over 100 crystals, our DFT code's and VASP's mean charges of an element differed by 0.01 e in the median, and by about 0.3 e at most, in perchlorates, where our DFT code's match a calculation with all the electrons."}, "notes": ["A Bader charge is not an oxidation state: in a salt it's usually smaller, and in an alloy it also counts how the atoms share the space.", "Our own script averages the atoms' charges, and gives any maximum of the density on a bond between two like atoms of a non-metal or metalloid to those atoms.", "The values leave out spin–orbit coupling.", "The remaining notes are on the crystal's structure and ground state.", "r²SCAN can choose the wrong magnetic order, or give one to a crystal that really has none."], "caution": "The crystal's structure or ground state is in some doubt; see the notes after the results.", "values": {"mean_charges_e": {"Ca": 1.45, "N": -1.03, "I": -0.83}, "mean_basin_volumes_Å3": {"Ca": 13.5, "N": 15.6, "I": 42.8}}, "structure": {"cell": {"a": 14.959, "b": 4.131, "c": 6.667, "beta": 101.64}, "sites": [["Ca", "8f", 0.1625, 0.2167, 0.1669], ["N", "8f", 0.2247, 0.3676, 0.527], ["I", "4e", 0, 0.7461, 0.25]], "relaxed_in": "r²SCAN", "starting_structure": "a calculated one from the Alexandria database"}, "ground_state": {"method": "r²SCAN", "program": "our DFT code", "energy_above_hull_meV_per_atom": 23, "magnetic_order": "antiferromagnetic"}, "notes_on_the_results": {"notes": ["The remaining notes are on the crystal's structure and ground state.", "In its magnetic order, a distortion shifts atoms by up to 0.01 Å, which is averaged out in the structure that is given.", "In r²SCAN, a gap as narrow as this crystal's is often half the real one, or less."]}, "run_times": {"this_property": ["Our DFT code, r²SCAN single point with Bader charges (20 atoms, 280 k-points, spin-polarised): 2.9 min on 16 vCPUs (Intel Xeon)."]}}